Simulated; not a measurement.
{"formula": "EuAuIn4", "space_group": "Cmcm", "property": "plasma frequency and Fermi velocity", "method": {"name": "r²SCAN", "program": "The DFT code and BoltzTraP2 26.3.1", "known_error": "In our tests on 28 metals, its plasma frequencies missed the measured ones by 13% in the median and were mostly too high, most of all in the magnets Fe and FeSn, at 1.7 and 2.6 times the measured."}, "notes": ["BoltzTraP2 interpolated the bands from 4411 irreducible k-points. The sums over the Fermi surface are at 300 K, without spin–orbit coupling. The plasma frequency is Drude's, unscreened. All electrons are taken to have one mean free path λ, which isn't calculated. Correlations that make electrons heavier are left out.", "These are the figures of the magnetic order that is given, and can change much with that order.", "The remaining notes are on the crystal's structure and ground state.", "r²SCAN puts Eu's filled 4f levels too high, which narrows the gap of a compound of divalent Eu or closes it, and its volume can be 5% too small.", "r²SCAN can choose the wrong magnetic order in a metal."], "caution": "Some of these results are doubtful; see the notes after them.", "values": {"plasma_frequency_eV": 3.84, "rms_fermi_velocity_1e5_m_per_s": 6.51, "resistivity_times_mean_free_path_1e-16_ohm_m2": 23.6, "lowest_plasma_frequency_eV": 3.49, "highest_plasma_frequency_eV": 4.18, "resistivity_times_mean_free_path_along_best_axis_1e-16_ohm_m2": 21.3, "resistivity_times_mean_free_path_along_worst_axis_1e-16_ohm_m2": 27.8}, "structure": {"cell": {"a": 4.609, "b": 17.122, "c": 7.577}, "sites": [["Eu", "4c", 0, 0.3758, 0.25], ["Au", "4c", 0, 0.7252, 0.25], ["In", "4a", 0, 0, 0], ["In", "4c", 0, 0.5632, 0.25], ["In", "8f", 0, 0.1792, 0.0485]], "relaxed_in": "r²SCAN", "starting_structure": "a measured one from the Crystallography Open Database"}, "ground_state": {"method": "r²SCAN", "program": "dft", "energy_above_hull_meV_per_atom": 0, "magnetic_order": "antiferromagnetic"}, "notes_on_the_results": {"notes": ["The plasma frequency is 4.18 eV along a, 3.82 along c and 3.49 along b, with a root mean square of 3.84. On their own k-mesh, these sums have 0.33 states per eV and atom at the Fermi level.", "The resistivity times λ is 21.3 × 10⁻¹⁶ Ω m² along a, 22.7 along c and 27.8 along b, with a harmonic mean of 23.6.", "These figures aren't quite converged: between the two densest k-meshes that were used, the lowest, the middle and the highest plasma frequency differ by 0.09, 0.22 and 0.15 eV, and their root mean square by 4%."]}, "run_times": {"this_property": ["r²SCAN single point with band energies, 19 runs (24 atoms, 192 k-points, spin-polarised): from 2.8 min (bands at 68 k-points) to 7.8 min (bands at 491 k-points) on 16 vCPUs (AMD EPYC), summing to 1.9 h.", "BoltzTraP2, band interpolation and Boltzmann transport, 4 runs (24 atoms): from 9 s (28 bands, 68 irreducible k-points) to 27 s (30 bands, 1,502 irreducible k-points) on 4 vCPUs (AMD EPYC), summing to 66 s.", "BoltzTraP2, band interpolation and Boltzmann transport (24 atoms, 30 bands, 4,411 irreducible k-points): 2.0 min on 32 vCPUs (AMD EPYC).", "Together these used 31 vCPU-hours."]}}